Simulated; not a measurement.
{"property": "capture of carriers at a defect's level", "host": "α-quartz SiO₂", "formula": "SiO2", "space_group": "P3_221", "defect": "Zr on a site of Si next to an interstitial Cu", "symbol": "Zr_Si–Cu_i", "level": "(+2/+1)", "series": ["Capture at the levels of Zr_Si–Cu_i in α-quartz SiO₂", "Capture at the (+2/+1) level of Zr_Si in α-quartz SiO₂, alone and with a neighbouring defect", "Capture at the (+2/+1) level of Cu_i in α-quartz SiO₂, alone and with a neighbouring defect"], "method": "Every value is calculated by DFT, and not measured, in our plane-wave PAW DFT code. Each is under its method's name: the screened hybrid HSE06; DD-r²SCAN, which is r²SCAN with a share of 1/ε∞ = 0.417 of unscreened exact exchange; the middle-range hybrid HISS; or plain r²SCAN, whose gap is too narrow. The cell has 144 sites, on r²SCAN's lattice, with one mean-value k-point and smooth cutoffs centred on 510 eV (HSE06 and HISS) and 540 eV (DD-r²SCAN and r²SCAN). Each charge's start came from a search of many sites, shapes and spins in r²SCAN and HSE06, on an earlier build. HSE06 relaxed those starts. To find two states that a downhill path joins, one charge's structure is then given the other charge and relaxed. Each method relaxed both states at those spins, and followed each along the line through the minima, with closed shells kept unpolarised. Lower electronic states were searched for at both minima's structures, and not at the other points. The points take a looser SCF tolerance than the default, which moved a test's energy by under 0.2 meV. Where the carrier leaves its orbital on the defect, the difference of the two curves is extended as a straight line. Levels have Kumagai and Oba's correction (Phys. Rev. B 89, 195205), and count from that method's own band edges. The ions beyond the cell are added, as a second vibration that a point charge displaces, to the relaxation energies, Huang–Rhys factors, light, barriers and cross-sections. Cross-sections follow Alkauskas, Yan and Van de Walle (Phys. Rev. B 90, 075202), on each method's anharmonic curves. All take HSE06's electron–phonon coupling with the bands within 26 meV of the edge, uncorrected for the cell's charge, and a point charge's Sommerfeld factor at HSE06's harmonic mean mass. That analysis is by our own code. There is no spin–orbit coupling, dispersion term, vibrational entropy or narrowing of the gap by vibrations.", "lab_check": {"result": "This kind missed most of the marks that were set before it was compared with measurements. Only its levels passed. The figures are HSE06's, mostly for Si, Ge and GaN, and no gate oxide or silicon nitride was checked.", "levels": "Passed in HSE06 and DD-r²SCAN, and missed in the other two. 55 of 57 were found, and missed by 0.13 eV on average (10% of the gap), and by up to 0.67. DD-r²SCAN's missed by 0.13, HISS's by 0.18 and r²SCAN's by 0.28. Differences within a host missed by 0.14 eV, which is 90% of their mean size, though those over 0.2 eV had the right sign in 93% of pairs. The only three in oxides (Ga₂O₃ and ZnO) were all about 0.4 eV too shallow (34 to 71% of their depth). HSE06's gaps of GaN and AlN are 8% too narrow, and the other hybrids' 5 to 16% too wide. Oxides' gaps may be further off.", "relaxation_energies": "Missed. 20 were too large by 0.17 eV on average (53% of the measured mean), as an offset and not a factor, and the other hybrids' were larger still. In GaN about 0.07 eV of that comes from how the measured ones are defined. Changes within a host were good to 28%, and those over 0.1 eV had the right sign in 96% of pairs. Ten phonon energies were 37% too low, largely as they leave out the ions beyond the cell.", "light": "Missed. All 16 energies were too low, by 0.45 eV on average (17%; DD-r²SCAN's missed by 12% and HISS's by 11%) and by up to 1.3 in ZnO, though changes over 0.2 eV within a host all had the right sign. Ten widths in GaN were within 11% on average, but their order was unreliable.", "cross_sections": "Missed badly. 30 of 44 got a value. The 16 that release under three times their relaxation energy were off by a median factor of 10, and by up to 10⁵. The other 14 were off by a median factor of about 6,000, and by up to 10¹⁰ or more, nearly all too low, as were all 7 at attractive centres.", "barriers": "Missed. The cross-sections' own had a value for only 11, which missed by 0.02 eV on average, or as much as their size. Of the 16 classical barriers on the curves, 8 were under 0.1 eV, and the rest were 0.12 to 2.3 eV. So a high barrier or a small cross-section here doesn't show that the real capture is slow."}, "known_error": "A random sample, of 69 levels of 25 defects, was repeated in HSE06 in a cell about twice as large, at one k-point. In gaps over 2 eV the levels moved by 0.3% of the gap on average, the relaxation energies by 1.5% of their mean and the barriers by 5% of theirs. In narrower gaps those were 1.3%, 7% and 27%, the last mostly in a few cases. Cross-sections typically moved under twofold, but at worst by over 10⁵ (in Ge). By the later, fuller set of those repeats, about one in nine distances between the minima, and one in seven Huang–Rhys factors, moved by 10% or more. Searching 26 crossings in all coordinates changed their barriers by about 20% of their mean, and lowered 5 by over 0.1 eV. In a small cell, VASP's HSE06 repeated 172 sums of the two relaxation energies to 0.3% of their mean in the wider gaps, and to 0.5% in the narrower. In one more it ended in another electronic state, and was 55% higher. A barrier that rests on an extended curve is rough. Searching 61 defects again, with three times the random moves, found a lower state at 7 of their 183 stable charges (4%).", "definitions": "Q is the mass-weighted distance along the straight line from the higher charge's minimum (x = 0) to the lower's (x = 1). A charge's relaxation energy is its energy at the other's structure above its own minimum. Its phonon energy is from the cell's curvature along Q about that minimum, and its Huang–Rhys factor counts the phonons in its relaxation. A barrier on the curves is the least classical energy at which the two states meet, with the carrier at its band's edge. Tunnelling or a crossing off the line can make a real activation energy far lower, and a repulsive centre's field adds to it. Marcus's is (released − λ)²/4λ, for the mean relaxation energy λ, where the two are within twofold. A capture is inverted if it releases more than the final charge's relaxation energy. Light's energies are vertical ones, between the level and that band's edge. They're given where they lie in the gap and both charges keep the carrier on the defect, and don't show that it glows. A width is at half height, for a Gaussian. It takes one vibration along the line for all those in the cell, and so is narrower than they would give wherever soft and stiff ones both take part. A cross-section is for direct capture by many phonons alone, into one final structure, and is the coefficient over √(3kT/m), with the density-of-states mass. It leaves out capture through excited or hydrogen-like states, other vibrations, Auger capture and light, so a real one can be far larger. The carrier is taken to be in its band, though many oxides trap holes by themselves. A host's atom between the sites, with an empty site beside it, has sometimes just swung aside by about 1 Å, with its bonds whole. A small v is a vacancy.", "notes_with_values_in_HSE06_unless_they_name_another_method": ["Some of these results are doubtful; see the notes after them."], "band_gap_eV": {"HSE06": 7.82, "DD-r²SCAN": 10.58, "HISS": 8.97, "r²SCAN": 6.61}, "level_above_valence_band_eV": {"HSE06": 1.54, "DD-r²SCAN": 3.62, "HISS": 2.15, "r²SCAN": 0.7}, "distance_between_the_minima_u½Å": {"HSE06": 8.0, "DD-r²SCAN": 7.81, "HISS": 8.3, "r²SCAN": 8.33}, "longest_move_of_an_atom_Å": {"HSE06": 0.75, "DD-r²SCAN": 0.74, "HISS": 0.73, "r²SCAN": 0.74}, "part_of_each_relaxation_energy_from_ions_beyond_the_cell_eV": 0.33, "states": [{"charge": 2, "net_spin_μB": 1, "structure_in_HSE06": "One Zr lies 0.54 Å from a 4-fold site of Si, with 4 O at 1.88 to 2.06 Å. One Cu lies between the sites, with 4 O at 1.88 to 2.29 Å. Those two atoms are 3.00 Å apart.", "relaxation_is_a_rough_one_from_an_extended_curve_in": "r²SCAN", "relaxation_energy_eV": {"HSE06": 1.35, "DD-r²SCAN": 1.46, "HISS": 1.44, "r²SCAN": 1.15}, "phonon_energy_meV": {"HSE06": 17, "DD-r²SCAN": 18, "HISS": 17, "r²SCAN": 17}, "Huang_Rhys_factor": {"HSE06": 62.0, "DD-r²SCAN": 64.0, "HISS": 68.0, "r²SCAN": 52.0}}, {"charge": 1, "net_spin_μB": 0, "structure_in_HSE06": "One Zr lies 0.40 Å from a 4-fold site of Si, with 4 O at 1.90 to 1.99 Å. One Cu lies between the sites, with 4 O at 2.05 to 2.13 Å. Those two atoms are 2.76 Å apart.", "relaxation_energy_eV": {"HSE06": 1.52, "DD-r²SCAN": 1.58, "HISS": 1.62, "r²SCAN": 1.46}, "phonon_energy_meV": {"HSE06": 13, "DD-r²SCAN": 13, "HISS": 13, "r²SCAN": 13}, "Huang_Rhys_factor": {"HSE06": 95.0, "DD-r²SCAN": 97.0, "HISS": 100.0, "r²SCAN": 93.0}}], "electron_capture": {"reaction": "Zr_Si–Cu_i(+2) + e⁻ → Zr_Si–Cu_i(+1)", "centre": "attractive", "energy_released_eV": {"HSE06": 6.28, "DD-r²SCAN": 6.96, "HISS": 6.83, "r²SCAN": 5.9}, "barrier_rests_on_an_extended_curve_in": "HSE06, DD-r²SCAN, HISS and r²SCAN", "barrier_on_the_curves_eV": {"HSE06": "over 2.5", "DD-r²SCAN": "over 2.5", "HISS": "over 2.5", "r²SCAN": "over 2.5"}, "Marcus's_barrier_eV": {"HSE06": "over 2.5", "DD-r²SCAN": "over 2.5", "HISS": "over 2.5", "r²SCAN": "over 2.5"}, "emitted_light_eV": {"HSE06": 4.76, "DD-r²SCAN": 5.38, "HISS": 5.21, "r²SCAN": 4.45}, "its_width_at_0_K_eV": {"HSE06": 0.54, "DD-r²SCAN": 0.55, "HISS": 0.55, "r²SCAN": 0.53}, "absorbed_light_that_frees_the_carrier_eV": {"HSE06": 7.64, "DD-r²SCAN": 8.41, "HISS": 8.26}, "doubts_on_the_cross_section": "In HSE06 the capture releases over three times its relaxation energy, where one vibration gives far too little, and other routes usually take over. An attractive centre often captures much faster through its hydrogen-like states.", "direct_multiphonon_cross_section_at_300_K_cm²": {"HSE06": "under 1e-24", "DD-r²SCAN": "under 1e-24", "HISS": "under 1e-24", "r²SCAN": "under 1e-24"}, "in_HSE06": {"coupling_eV_per_u½Å": 0.059, "coupling_taken_at": "Zr_Si–Cu_i(+1)", "Sommerfeld_factor_at_300_K": 51.0}}, "hole_capture": {"reaction": "Zr_Si–Cu_i(+1) + h⁺ → Zr_Si–Cu_i(+2)", "centre": "repulsive", "energy_released_eV": {"HSE06": 1.54, "DD-r²SCAN": 3.62, "HISS": 2.15, "r²SCAN": 0.7}, "barrier_rests_on_an_extended_curve_in": "DD-r²SCAN", "barrier_on_the_curves_eV": {"HSE06": 0.01, "r²SCAN": 0.08}, "Marcus's_barrier_eV": {"HSE06": 0.0, "DD-r²SCAN": 0.73, "HISS": 0.06, "r²SCAN": 0.07}, "emitted_light_eV": {"HSE06": 0.18, "DD-r²SCAN": 2.17, "HISS": 0.71}, "its_width_at_0_K_eV": {"DD-r²SCAN": 0.52, "HISS": 0.52}, "absorbed_light_that_frees_the_carrier_eV": {"HSE06": 3.06, "DD-r²SCAN": 5.2, "HISS": 3.77, "r²SCAN": 2.16}, "no_cross_section": "No usable electron–phonon coupling was obtained."}, "agreement_between_methods": {"the_level_lies": {"in the gap's lower half": "HSE06, DD-r²SCAN, HISS and r²SCAN"}, "the_lower_barrier_on_the_curves_is": {"the hole's": "HSE06, DD-r²SCAN, HISS and r²SCAN"}, "the_electron's_capture_is": {"inverted": "HSE06, DD-r²SCAN, HISS and r²SCAN"}, "the_hole's_capture_is": {"inverted": "HSE06, DD-r²SCAN and HISS", "not inverted": "r²SCAN"}, "range_of_λ_among_the_hybrids_as_percent_of_its_mean": 6}, "atoms_in_HSE06": {"orbital_that_takes_the_carrier": "By Löwdin's projections at x = 0.43 and one k-point, which can make like atoms differ, it has 76% on Cu1 (mostly d), 7% on O1 (mostly p) and 7% on O5 (mostly p), and 0% on the half of the atoms that is furthest from the defect.", "bonds_and_near_distances_that_change_most_Å_from_+2_to_+1": ["O6–Cu1 2.286 → 3.359", "O8–Zr1 2.936 → 3.334", "O7–Cu1 2.508 → 2.130", "O4–Cu1 1.921 → 2.135", "O1–Cu1 1.880 → 2.056", "O1–Zr1 2.058 → 1.983"], "columns": "atom | place at x = 0, in Å from the defect's middle | move to x = 1, in Å | moments at x = 0 and 1, in μB | Bader charges likewise", "nearest_atoms": ["Zr1 | -1.43 0.08 0.44 | 0.09 0.08 -0.18 | 0.00 0.00 | 2.72 2.69", "Cu1 | 1.43 -0.08 -0.44 | -0.01 0.27 0.70 | 0.77 0.00 | 1.33 0.74", "O1 | -0.11 0.88 -0.92 | 0.09 0.00 -0.12 | 0.06 0.00 | -1.45 -1.48", "O2 | -2.40 1.52 1.17 | 0.07 0.04 -0.09 | 0.00 0.00 | -1.45 -1.48", "O3 | -2.42 -1.16 -0.57 | 0.04 -0.05 0.01 | 0.00 0.00 | -1.45 -1.47", "O4 | 3.13 -0.97 -0.30 | 0.00 0.06 -0.09 | 0.04 0.00 | -1.59 -1.65", "O5 | 0.33 -0.58 1.21 | -0.33 0.01 0.32 | 0.06 0.00 | -1.47 -1.49", "O6 | 1.78 -1.35 -2.31 | 0.15 -0.16 -0.29 | 0.02 0.00 | -1.64 -1.68", "O7 | 3.09 1.24 0.90 | 0.04 0.03 0.01 | 0.01 0.00 | -1.66 -1.65", "O8 | -2.81 -1.51 2.49 | -0.07 -0.13 0.12 | 0.00 0.00 | -1.67 -1.68"]}, "curves_in_HSE06": {"columns": "x | Q in u½Å | the cell's energy in eV above its own minimum, of Zr_Si–Cu_i(+2) | of Zr_Si–Cu_i(+1). Brackets mark a point that the curve leaves out, as one charge's electrons are changing their state there or before it, and a dash one that wasn't obtained.", "points": ["-0.67 | -5.32 | 2.705 | (4.930)", "-0.55 | -4.43 | 1.491 | 3.666", "-0.42 | -3.35 | 0.668 | 2.705", "-0.29 | -2.28 | 0.249 | 2.072", "0.00 | 0.00 | 0.000 | 1.191", "0.14 | 1.14 | 0.038 | 0.874", "0.29 | 2.28 | 0.134 | 0.610", "0.43 | 3.43 | 0.270 | 0.395", "0.57 | 4.57 | 0.435 | 0.226", "0.71 | 5.71 | 0.617 | 0.102", "0.86 | 6.85 | 0.809 | 0.026", "1.00 | 8.00 | 1.022 | 0.000", "1.33 | 10.67 | 1.639 | 0.147", "1.67 | 13.38 | (2.344) | 0.606", "2.02 | 16.13 | – | 1.410", "2.37 | 18.93 | – | 2.628"]}, "repeats": {"HSE06_in_72_sites_at_one_k_point": {"note": "An atom ended 0.4 Å from its start.", "level_above_valence_band_eV": 1.48, "distance_u½Å": 7.82, "relaxation_energies_eV": [1.33, 1.55], "barriers_eV": {"electron": "over 2.5", "hole": 0.01}, "sum_of_that_cell's_own_two_relaxation_energies_at_those_structures_eV": {"HSE06 in our DFT code": 2.039, "HSE06 in VASP 6.6.1, at 600 eV": 2.038}}}, "host_crystal": {"primitive_cell_Å": ["4.9192 0.0000 0.0000", "-2.4596 4.2602 0.0000", "0.0000 0.0000 5.4160"], "supercell_matrix": [[-2, 1, 0], [-2, -3, 0], [2, 1, 2]], "nearest_image_Å": 13, "means_over_directions_in_r²SCAN": {"optical_permittivity": 2.4, "static_permittivity": 4.5, "mean_longitudinal_optical_phonon_meV": 124}, "masses_of_one_band_and_valley_in_HSE06": {"electron": {"density_of_states": 0.49, "harmonic_mean": 0.49}, "hole": {"density_of_states": 4.2, "harmonic_mean": 3.0}}}, "notes_on_the_results": {"notes_with_values_in_HSE06_unless_they_name_another_method": ["In HSE06, DD-r²SCAN, HISS and r²SCAN an atom moves by over 0.6 Å, so one straight vibration describes the change only roughly.", "A level that involves a strongly relaxed state can depend on the cell. "]}, "run_times": ["HSE06 relaxation and search for lower electronic states in our DFT code, 3 runs (145 atoms): 21 to 31 s each on one H100.", "HSE06 in our DFT code: both charges' relaxations, the points of both curves, and the searches for lower electronic states, 2 runs (73 to 145 atoms): 90 to 204 s each on one H100.", "HSE06 relaxation of the perfect supercell, and band edges in the primitive cell, in our DFT code, 2 runs (72 to 144 atoms): 14 to 15 s each on one H200.", "HSE06 electron–phonon couplings with the band edges in our DFT code (145 atoms): 124 s on one H100.", "DD-r²SCAN in our DFT code: both charges' relaxations, the points of both curves, and the searches for lower electronic states (145 atoms): 244 s on one H100.", "DD-r²SCAN relaxation of the perfect supercell, and band edges in the primitive cell, in our DFT code (144 atoms): 14 s on one H200.", "HISS in our DFT code: both charges' relaxations, the points of both curves, and the searches for lower electronic states (145 atoms): 291 s on one H100.", "HISS relaxation of the perfect supercell, and band edges in the primitive cell, in our DFT code (144 atoms): 24 s on one H200.", "r²SCAN in our DFT code: both charges' relaxations, the points of both curves, and the searches for lower electronic states (145 atoms): 676 s on 32 vCPUs (AMD EPYC 9755).", "r²SCAN relaxation of the perfect supercell, and band edges in the primitive cell, in our DFT code (144 atoms): 10 s on 32 vCPUs (AMD EPYC)."]}